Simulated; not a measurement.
{"formula": "PbNi(SeO3)2", "space_group": "Cmc2_1", "property": "refractive index and optical absorption", "method": {"name": "r²SCAN+U by independent particles, moved to HSE06's gap, without excitons, local fields, phonons or spin–orbit coupling", "program": "dft", "known_error": "We have no test on magnets, and in our tests on 54 other crystals with direct gaps over 1.2 eV, it missed the refractive index measured below the gap by 3% on average."}, "notes": ["In a magnet one shift for all transitions is crude, and those within an ion's own shell, which colour many such crystals, are missing. If p, d or f levels of Pb form a band edge, spin–orbit coupling mixes them, which can brighten a weak or forbidden transition, though not one that parity forbids.", "Spin–orbit coupling, which is left out, narrows the band gap by an estimated 0.25 eV, and may move the onsets by as much.", "The onsets share the error of HSE06's gap. In our tests on 44 magnetic insulators of 3d metals, HSE06 missed the measured gap, mostly an edge of absorption, by 0.7 eV on average, and was usually too wide.", "The remaining notes are on the crystal's structure and ground state.", "A real form can lie above another if it is made at high pressure or temperature. DFT can also misrank two forms, as r²SCAN puts rutile above anatase, and hcp Co above bcc.", "In our tests on oxides of divalent Mn or Ni, the gap in r²SCAN with a U was mostly too narrow, by up to 1.8 eV.", "With spin–orbit coupling a gap in r²SCAN+U is usually too narrow, so it needn't be nearer the real one than the gap without.", "r²SCAN+U can choose the wrong magnetic order, or give one to a crystal that really has none."], "caution": "Some of these results are doubtful; see the notes after them.", "values": {"refractive_index_at_long_wavelengths": 2.01, "electronic_permittivity": 4.03, "refractive_index_at_589_nm": 2.06, "refractive_index_at_589_nm_by_polarisation": {"along a": 2.1, "along b": 2.09, "along c": 1.98}, "birefringence_at_long_wavelengths": 0.107, "birefringence_at_589_nm": 0.114, "abbe_number": 30, "onset_of_direct_absorption_at_1_per_μm_eV": 4.86, "onset_above_band_gap_eV": 0.04, "onset_of_direct_absorption_at_10_per_μm_eV": 5.12, "direct_absorption_at_589_nm_per_μm": 0, "efficiency_of_an_ideal_solar_cell_0.5_μm_thick_by_direct_absorption_percent": 0.0}, "structure": {"cell": {"a": 5.479, "b": 9.211, "c": 11.519}, "sites": [["Pb", "4a", 0, 0.1727, 0], ["Ni", "4a", 0, 0.1665, 0.3164], ["Se", "4a", 0, 0.1693, 0.6607], ["Se", "4a", 0, 0.4864, 0.853], ["O", "4a", 0, 0.0633, 0.7814], ["O", "4a", 0, 0.35, 0.4208], ["O", "8b", 0.2286, 0.3962, 0.9266], ["O", "8b", 0.2477, 0.2791, 0.6849]], "relaxed_in": "r²SCAN+U (U = 2.4 eV on Ni)", "starting_structure": "a measured one from the Crystallography Open Database"}, "ground_state": {"method": "r²SCAN+U", "program": "dft", "energy_above_hull_meV_per_atom": 6, "magnetic_order": "antiferromagnetic"}, "notes_on_the_results": {"notes": ["Every transition is moved up by 0.98 eV, which makes the least direct gap 4.85 eV, as in HSE06. The band gap in HSE06 is 4.82 eV, and without phonons nothing is absorbed between the two.", "The transition across r²SCAN+U's least direct gap is weak: its Kane energy 2|p|²/m is 0.03 eV, as a mean over polarisations (0.03 along a, 0.01 along b and 0.06 along c). The first transition at that point whose mean Kane energy is 1 eV or more lies 1.49 eV higher.", "The polarisations' onsets lie close together: their spread, from where one reaches 1 per μm to where all do, is 0.03 eV.", "Up to 12 eV, the mean ε₂, smoothed, has a peak of 5.8 at 7.0 eV.", "The order of its spins splits polarisations that the given structure makes alike, so the spread of the onsets is unsure, and the birefringence may owe something to that order.", "The remaining notes are on the crystal's structure and ground state.", "The crystal lies 6 meV per atom above another structure of this formula, a measured one (COD 4342415) in space group Pnma.", "The ground state's band edges weren't searched for again with spin–orbit coupling, so its gap with that may be too wide."]}, "run_times": {"this_property": ["HSE06 single point with band energies (40 atoms, 8 k-points, bands at 8 k-points, spin-polarised): 2.6 min on 32 vCPUs (AMD EPYC).", "r²SCAN+U single point with independent-particle optics, 2 runs (40 atoms, 72 k-points, spin-polarised): 2.4 min (1 k-point for the optics, 90 empty bands) and 2.0 h (143 empty bands) on 16 vCPUs (AMD EPYC).", "Together these used 34 vCPU-hours."]}}